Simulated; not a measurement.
{"formula": "AgInSe2", "space_group": "I-42d", "property": "point defect", "of": {"defect": "Ag on In's site"}, "method": {"name": "r²SCAN+rVV10 supercell at one k-point, searched from several starting structures in PBEsol, corrected for its size, and set against HSE06's band edges", "program": "VASP 6.6.1, with our DFT code for the band edges and the permittivity, and pydefect 0.10.1 for the correction", "known_error": "This sort of defect wasn't checked systematically, but donors' levels deeper than 0.1 eV were 0.4 eV from measured ones on average, and anion vacancies' 0.6 eV; formation energies were 0.5 eV off for Schottky and Frenkel pairs, nearly all in halides, and a like calculation of neutral oxygen vacancies was 0.8 eV off."}, "notes": ["Where Ag has a partly filled d or f shell, its levels are less sure, since r²SCAN misplaces such a shell.", "Each charge's spin was chosen in PBEsol, at a k-point that splits degenerate levels, so a higher one may be the true one. Only the nearest neighbours are listed, so longer bonds may be left out.", "The remaining notes are on the crystal's structure and ground state.", "r²SCAN+rVV10 puts Cu's and Ag's filled d levels too high, so such a compound's gap is typically 0.6 to 1.1 eV too narrow, and can close."], "caution": "Some of these results are doubtful; see the notes after them.", "structure": {"cell": {"a": 6.117, "c": 11.803}, "sites": [["Ag", "4a", 0, 0, 0], ["In", "4b", 0, 0, 0.5], ["Se", "8d", 0.2555, 0.25, 0.125]], "relaxed_in": "r²SCAN+rVV10", "starting_structure": "a measured one from the Crystallography Open Database"}, "values": {"host_band_gap_eV": 0.93, "stable_charges": [0, -1], "further_charges_may_be_stable": true, "transition_levels": [{"charges": "0/-1", "above_valence_band_eV": null, "below_conduction_band_eV": null}], "formation_energy_with_fermi_level_at_valence_band_top_eV": {"0": null, "-1": 1.55, "-2": 2.49}, "formation_energy_with_fermi_level_in_mid_gap_eV": 1.09, "growth_for_these_energies": {"favours_the_defect": "most", "chemical_potentials_from_elements_at_0_K_eV": {"Ag": -0.16, "In": -1.73}, "in_equilibrium_with": ["solid Ag₂Se from the Materials Project", "solid AgSe₂ (structure by analogy)"]}, "opposite_growth": {"chemical_potentials_from_elements_at_0_K_eV": {"Ag": 0.0, "In": -0.82}, "in_equilibrium_with": ["elemental Ag", "solid AgIn₃Se₅ (structure by analogy)"], "adds_to_formation_energy_eV": 0.75}, "unpaired_electrons": {"0": 2, "-1": 1}}, "ground_state": {"method": "r²SCAN+rVV10", "program": "our DFT code", "energy_above_hull_meV_per_atom": 0, "magnetic_order": "none"}, "notes_on_the_results": {"notes": ["Charges from +2 to −4 were calculated, in a supercell of 48 atoms whose images lie 11.3 Å apart. There, at one mean-value k-point, away from Γ, VASP relaxed 18 defect structures with PBEsol, and then, with r²SCAN+rVV10, the best at each charge that the defect held. A relaxation stops, often at its first step in the second functional, once it is predicted to gain under 4 meV more in the first or 8 meV in the second, and that gain is counted. One that runs out of steps may have up to 50 meV left. The size correction (after Kumagai and Oba) uses a static permittivity of 10.5 to 11.1 by axis, from our DFT code's perturbation theory with r²SCAN. That functional gives this crystal a direct gap of only 0.41 eV, so the permittivity is a rough one, from a coarse k-mesh that avoids the points of high symmetry.", "Aligned by the mean electrostatic potential, HSE06's valence-band top lies 0.35 eV below r²SCAN+rVV10's, and its conduction-band bottom 0.24 eV above r²SCAN+rVV10's, whose gap is 0.35 eV with the supercell's settings. Unless it is said below, a deep level stays put while those edges move, so its depth changes by that edge's shift.", "At a charge of 0 the hole has a wide orbital made of the band's own states, so that hole's energy is counted from the valence-band top, and moves with it from r²SCAN to HSE06. It isn't clear whether one of its orbitals shifts with a band edge from r²SCAN to HSE06, which leaves its donor level and its acceptor level unsettled.", "At a charge of −1, with one unpaired electron and 39% of the atoms' spin on two Se and one Ag, it has 4 Se at 2.59 Å, where In had 4 Se at 2.60 Å. At a charge of 0, with two unpaired electrons and 43% of the atoms' spin on four Se and one Ag, it has 4 Se at 2.59 Å, where In had 4 Se at 2.60 Å.", "At a charge of 0 the defect can capture an electron from the conduction-band bottom, which frees 0.74 eV. Its luminescence isn't settled, since its level (0/−1) turns on whether one of its orbitals moves with a band edge, which is in doubt, so these numbers are only for information. The atoms then move, by 2.2 amu^½ Å in mass-weighted distance, and give 0.08 eV to phonons, so the emission peaks at 0.66 eV. Of that relaxation, 0.05 eV is the correction for the cell's size, mostly for the ions' polarisation beyond it. The motion and its forces are only those within the cell. They relax too little within the cell for the phonons' energy to be told from noise, but by a classical estimate the band is 0.15 eV wide at half its height at 300 K. As it came, that energy is 17 meV, for a Huang–Rhys factor of 4.5, which is only for information. The two states' parabolas cross 1.4 eV up, which is the classical barrier to capture without light. Any error in HSE06's gap passes into these energies.", "These further numbers aren't settled. At a charge of −1 the search for a trapped hole found one that is bound by 0.87 eV, but only 18% of it lies on its leading atom.", "The closed shell at a charge of −2 didn't come out stable, but may be, since in r²SCAN the size correction and the valence-band top's move to HSE06's come to over two thirds of its level's height.", "These numbers aren't settled, and are only for information. With the Fermi level at the valence-band top, the formation energy came out at 1.87 eV at a charge of +1 and 1.36 eV at 0. Counted from the valence-band top, the runs put the level (0/−1) at 0.19 eV.", "With the Fermi level at the valence-band top, the formation energy is 2.25 eV at a charge of +2. By these runs that charge is never stable, and in a larger cell the defect may not keep it."]}, "run_times": {"this_property": ["Our DFT code, r²SCAN single point, 2 runs (8 atoms): 8 s (75 k-points) and 14 s (200 k-points) on 4 vCPUs.", "Our DFT code, r²SCAN single point with band energies, 3 runs (8 atoms, 5×5×5 k-mesh): from 10 s (bands at 3 k-points) to 20 s (bands at 70 k-points) on 4 vCPUs (AMD EPYC), summing to 40 s.", "Our DFT code, HSE06 single point, 2 runs (8 atoms, 75 k-points): 35 to 37 s each on 16 vCPUs (AMD EPYC).", "Our DFT code, r²SCAN DFPT permittivity and Born charges with their ground state (8 atoms, 75 k-points): 2.3 min on 16 vCPUs (AMD EPYC).", "Our DFT code, r²SCAN DFPT Γ-point phonons with their ground state (8 atoms, 75 k-points): 11 min on 16 vCPUs (AMD EPYC).", "pydefect, finite-size charge corrections, 25 runs: 2 to 4 s each on 4 vCPUs, summing to 63 s.", "Its runs, timed or not, include those on the perfect crystal, and any on an element, but not those behind its hull of competing phases."]}}